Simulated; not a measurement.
{"series": "O adatoms on faces of Al", "what_changes": "the face", "about": "These values are gathered from the members' own records, and the series may have further members that aren't given here. A pair of members is compared in the methods that have both. The methods disagree on it if two put it in opposite orders, each by more than any stated margin, and it's otherwise too close to tell if one is within that margin. Signs are counted likewise. A percentage is null where the mean size is within the margin. Agreement between methods doesn't show that they're right.", "quantities": [{"quantity": "adsorption energy, in eV", "methods_and_checks": ["Plane-wave PAW in the DFT code. Sites and paths were searched on a learned potential that was corrected to each member's first method, and were converged in every semilocal one, while any hybrid's values are single points. An adsorption energy is from the clean slab and the free atom, and is negative where the atom binds. Against 26 measured adsorption energies of metal atoms, nearly all on metals, r²SCAN+rVV10's median error is 26% (0.53 eV; always guessing the measured median gives 15%), and it binds too strongly in 21. That misses our mark of 10%."], "members": [{"member": "Al(100)", "note": "Its own record lists a doubt, and the adatom is only metastable on the surface.", "r²SCAN+rVV10": -6.847, "PBEsol": -7.305, "RPBE": -6.455}, {"member": "Al(110)", "r²SCAN+rVV10": -7.164, "PBEsol": -7.523, "RPBE": -6.623}, {"member": "Al(111)", "r²SCAN+rVV10": -7.483, "PBEsol": -7.831, "RPBE": -6.929}], "agreement": {"margin": 0.02, "all methods": {"on_each_member's_sign": {"agree": 3, "disagree": 0}, "on_each_pair's_order": {"agree": 3, "disagree": 0}}, "PBEsol against r²SCAN+rVV10": {"on_each_member's_sign": {"agree": 3, "disagree": 0}, "on_each_pair's_order": {"agree": 3, "disagree": 0}, "mean_difference": -0.388, "mean_absolute_difference_as_percent_of_the_mean_size": 5.4, "mean_absolute_difference_in_changes_between_members_as_percent_of_their_mean_size": 17.3}, "RPBE against r²SCAN+rVV10": {"on_each_member's_sign": {"agree": 3, "disagree": 0}, "on_each_pair's_order": {"agree": 3, "disagree": 0}, "mean_difference": 0.496, "mean_absolute_difference_as_percent_of_the_mean_size": 6.9, "mean_absolute_difference_in_changes_between_members_as_percent_of_their_mean_size": 25.5}}}, {"quantity": "barrier for hopping, in the easiest direction, in eV", "methods_and_checks": ["Plane-wave PAW in the DFT code. Sites and paths were searched on a learned potential that was corrected to each member's first method, and were converged in every semilocal one, while any hybrid's values are single points. A barrier for hopping is the highest saddle on the lowest route that was found from the adatom's lowest site to a copy of it, less that site's energy. On flat faces, mostly of metals, r²SCAN+rVV10's barriers have a median error of 26% against 87 measurements, which misses our mark of 20%."], "members": [{"member": "Al(110)", "r²SCAN+rVV10": 0.942, "PBEsol": 0.798, "RPBE": 0.778}, {"member": "Al(111)", "r²SCAN+rVV10": 0.89, "PBEsol": 0.796, "RPBE": 0.727}], "agreement": {"margin": 0.02, "all methods": {"on_each_member's_sign": {"agree": 2, "disagree": 0}, "on_each_pair's_order": {"agree": 0, "disagree": 0, "too_close_to_tell": 1}}, "PBEsol against r²SCAN+rVV10": {"on_each_member's_sign": {"agree": 2, "disagree": 0}, "on_each_pair's_order": {"agree": 0, "disagree": 0, "too_close_to_tell": 1}, "mean_difference": -0.119, "mean_absolute_difference_as_percent_of_the_mean_size": 13.0, "mean_absolute_difference_in_changes_between_members_as_percent_of_their_mean_size": 96.2}, "RPBE against r²SCAN+rVV10": {"on_each_member's_sign": {"agree": 2, "disagree": 0}, "on_each_pair's_order": {"agree": 1, "disagree": 0}, "mean_difference": -0.163, "mean_absolute_difference_as_percent_of_the_mean_size": 17.8, "mean_absolute_difference_in_changes_between_members_as_percent_of_their_mean_size": 1.9}}}]}